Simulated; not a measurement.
{"formula": "BPO4", "space_group": "I-4", "property": "large polarons", "method": {"name": "r²SCAN, by Fröhlich's model and Feynman's solution of it, from the band masses, the Born charges and the vibrations at Γ", "program": "dft", "known_error": "In our tests on six simple semiconductors and halides, the electrons' coupling lay within 20% of the value that follows from measurements in five (listed by Devreese, arXiv:cond-mat/0004497) and was half of it in CuCl (whose measured phonon we took from memory), and holes, edges of d or f bands and compounds of Pb, Bi or Po weren't tested."}, "notes": ["Masses are in electron masses, at the polar phonons' energy from each band edge, and α is the Fröhlich coupling. The model leaves out short-range forces, which can trap a carrier whatever its α.", "Here k is in the reciprocal vectors of the cell that is given.", "The remaining notes are on the crystal's structure and ground state.", "The gap in r²SCAN is typically 20 to 30% too narrow, by our tests."], "values": {"electron_frohlich_coupling": 1.43, "electron_polaron_binding_meV": 195, "electron_polaron_mass_m_e": 0.74, "hole_frohlich_coupling": null, "hole_polaron_binding_meV": null, "hole_polaron_mass_m_e": null, "mean_longitudinal_polar_phonon_meV": 134}, "structure": {"cell": {"a": 4.351, "c": 6.66}, "sites": [["B", "2a", 0, 0, 0], ["P", "2c", 0, 0.5, 0.25], ["O", "8g", 0.1387, 0.2414, 0.1231]], "relaxed_in": "r²SCAN", "starting_structure": "a measured one from the Crystallography Open Database"}, "ground_state": {"method": "r²SCAN", "program": "dft", "energy_above_hull_meV_per_atom": 0, "magnetic_order": "none"}, "notes_on_the_results": {"notes": ["ε∞ is 2.53 and ε₀ is 4.77, and 1/ε∞ − 1/ε₀, as a mean over directions, is 0.186. The longitudinal polar modes that screen most lie between 81 and 158 meV.", "Electrons, at Γ: the conductivity mass is 0.57, and α uses ⟨√m⟩² = 0.57. Summed over the polar modes, α is 1.43, and with a mean phonon of 134 meV the length √(ħ/2mω) is 7.1 Å. The polaron is bound by 195 meV, and its mass is 0.74.", "Holes, at the zone-boundary point k = (0, 0, 1): the conductivity mass is 4.4, and α uses ⟨√m⟩² = 4.4, over 2 bands. Summed over the polar modes, α is 3.99, and with a mean phonon of 134 meV the length √(ħ/2mω) is 2.5 Å. The polaron is bound by 565 meV, and its mass is 11. The bands' mixing, which is left out, would make the polaron heavier. The polaron's binding and mass are unsure, and α is rough, since the length is too short for a model that treats the crystal as a continuum. None of these numbers for the holes counts as a value, since in r²SCAN another valley at the zone-boundary point k = (0.5, 0, 0.5), or a flat stretch of the band, lies within 0.05 eV of their edge, and the model leaves that out."]}, "run_times": {"this_property": ["r²SCAN DFPT Γ-point phonons, permittivity and Born charges with their ground state (6 atoms, 144 k-points, further k-points of its own for the field's response): 12 s on 4 vCPUs (AMD EPYC).", "r²SCAN single point with band energies, 5 runs (6 atoms, 144 k-points): from 5 s (bands at 37 k-points) to 8 s (bands at 49 k-points) on 4 vCPUs (AMD EPYC), summing to 32 s.", "Together these used 2.9 vCPU-minutes."]}}